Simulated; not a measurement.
{"formula": "InSn3", "space_group": "Immm", "property": "relaxed structure and formation energy", "method": {"name": "r²SCAN", "program": "dft", "known_error": "On alloys and other crystals with few anions or none in our tests, it missed measured formation enthalpies by 0.05 eV per atom and volumes by 1.5% on average. Its competing phases and elements may have used any of our builds. Put on one zero, their energies agreed within 0.13 meV per atom in nine of ten, but about one magnetic run in fifty ended in another state."}, "notes": ["DFT took every step of the relaxation. No distortion of lower symmetry was looked for, except any that an order of spins or orbitals brings, so the crystal may be unstable against one.", "The values with spin–orbit coupling rest on a further run, with no atom moved. All the others leave it out.", "The hull is built from a list of measured and predicted phases of these elements, in the same method. Most of those were relaxed by a learned potential and then loosely by DFT, which in a few left the potential's cell as it was.", "The states at the Fermi level are averaged over about 0.1 eV.", "A label such as Sn1 counts that element's sites, in the structure's order.", "The formation energy is relative to tetragonal In and grey Sn.", "r²SCAN puts grey tin, the reference for Sn, about 0.1 eV per atom too far below white tin, the metal (against the real difference in Mehl et al., arXiv:2010.07168). So a metal's formation energy can be about 0.1 eV too high for each Sn atom, as our fit to measured intermetallics also finds, with a wide scatter. That changes its energy above the hull only where elemental Sn is a competing phase."], "caution": "Some of these results are doubtful; see the notes after them.", "structure": {"cell": {"a": 3.241, "b": 5.546, "c": 12.102}, "sites": [["In", "2a", 0, 0, 0], ["Sn", "2c", 0.5, 0.5, 0], ["Sn", "4i", 0, 0, 0.2503]], "relaxed_in": "r²SCAN", "before_relaxation": {"source": "a calculated one from the Alexandria database", "space_group": "Imm2", "cell": {"a": 3.442, "b": 11.199, "c": 5.7}, "sites": [["In", "2a", 0, 0, 0], ["Sn", "2b", 0, 0.5, 0.0074], ["Sn", "4d", 0, 0.2418, 0.3623]]}}, "values": {"formation_energy_eV_per_atom": 0.089, "energy_above_hull_meV_per_atom": 89, "cohesive_energy_eV_per_atom": 2.96, "band_gap_eV": 0.0, "states_at_fermi_level_per_eV_per_atom": 0.41, "unenhanced_sommerfeld_coefficient_mJ_per_K2_per_mol_of_atoms": 0.98, "density_g_per_cm3": 7.19, "volume_Å3_per_atom": 27.2, "magnetic_order": "none", "formation_energy_with_spin_orbit_eV_per_atom": 0.09, "band_gap_with_spin_orbit_eV": 0.0, "states_at_fermi_level_with_spin_orbit_per_eV_per_atom": 0.41, "dimensions_of_bonding": 3, "is_polar": false, "nearest_neighbours_Å": {"Sn–Sn": 3.02, "In–Sn": 3.03}, "neighbours": {"In": "6 Sn (2 at 3.03 and 4 at 3.21 Å) and 2 In at 3.24 Å", "Sn1": "4 Sn (2 at 3.02 and 2 at 3.24 Å) and 4 In at 3.21 Å", "Sn2": "7 Sn (1 at 3.02, 4 at 3.21 and 2 at 3.24 Å) and 1 In at 3.03 Å"}, "lowest_mixture_of_other_formulas": [{"formula": "Sn", "share_of_atoms": 0.75}, {"formula": "In", "share_of_atoms": 0.25}], "energy_above_that_mixture_meV_per_atom": 89}, "notes_on_the_results": {"notes": ["The crystal's relaxation began in space group Imm2 with 4 atoms in the primitive cell, and ended within 0.03 Å of the higher symmetry of space group Immm.", "Started from a learned potential's guess instead, DFT relaxes the crystal into another form, which isn't clearly lower.", "Another structure of this formula, one from the Materials Project in space group P6_3/mmc, lies 90 meV per atom above the crystal.", "No moments survive from a start with parallel spins."]}, "run_times": {"relaxation_and_ground_state": ["The learned potential PET-MAD, first guess at the structure, which DFT may not use (4 atoms): 11 s on 4 vCPUs (AMD EPYC).", "r²SCAN single point, 6 runs (4 atoms): from 9 s (288 k-points, light settings) to 18 s (432 k-points, spin-polarised, light settings) on 4 vCPUs (Intel Xeon), summing to 77 s.", "r²SCAN relaxation, 5 runs (4 atoms): from 18 s (432 k-points, 6 steps) to 84 s (432 k-points, 13 steps) on 4 vCPUs (Intel Xeon), summing to 2.9 min.", "r²SCAN relaxation, 2 runs (4 atoms, 5 steps): 19 s (2,000 k-points) and 29 s (1,920 k-points) on 16 vCPUs (Intel Xeon).", "r²SCAN single point with band energies (4 atoms, 432 k-points, bands at 327 k-points): 27 s on 4 vCPUs (Intel Xeon).", "r²SCAN single point with density of states (4 atoms, 1,296 k-points): 31 s on 4 vCPUs (Intel Xeon).", "r²SCAN+SOC single point with density of states (4 atoms, 1,296 k-points): 43 s on 16 vCPUs (Intel Xeon).", "Together these used 46 vCPU-minutes."]}}